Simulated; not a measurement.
{"formula": "YCu3O4", "space_group": "Pm-3n", "property": "surface energy and work function", "of": {"face": "(1 0 0)", "termination": "half a plane of YCu2, with CuO4 at 1.40 Å beneath it as cut"}, "method": {"name": "r²SCAN on a slab", "program": "dft", "known_error": "In our r²SCAN tests on four faces of Fe and Ni, work functions were 0.25 to 1.0 eV too low, and Fe's mean surface energy matched measurement; other magnets' are untested."}, "notes": ["The slab was started in the crystal's magnetic order, and no other was tried at the face.", "The surface stress is rough: in our test on one face of a metal, it went from 0.8 to 1.9 N/m with the mesh and the thickness.", "The moments are sizes, for each element's outermost atoms, however deep those lie. Each is within a sphere whose radius is about 0.4 of its atom's shortest bond, so a change in that bond at the face changes the value by that alone.", "The cut leaves half of one plane on each side, and a face that ends in a whole plane can have very different values.", "The cut breaks 12.8 Cu–O (1.97 to 1.99 Å), 12.8 Y–O (2.42 to 2.43 Å) and 6.4 Cu–Cu (2.79 Å) bonds per nm², for the two new faces together.", "The slab is bare and stoichiometric. A learned potential (PET-OMat) chose its cut and starting positions, from which r²SCAN relaxed it. A reconstruction may have been missed, and no other thickness was tried.", "The remaining notes are on the crystal's structure and ground state.", "r²SCAN binds monovalent Cu in oxides too weakly against divalent Cu and the metal, by about 0.1 eV for each Cu atom in our test against measurement. So it makes Cu₂O unstable against CuO and Cu, though the real one is stable.", "Without a U, r²SCAN can turn an insulating oxide or halide with moments into a metal.", "r²SCAN can give a metal moments that are too large, or that the real one lacks, and can choose the wrong order."], "caution": "Some of these results are doubtful; see the notes after them.", "values": {"surface_energy_J_per_m2": 1.34, "work_function_eV": 3.46, "tensile_surface_stress_averaged_over_directions_N_per_m": 0.8, "outer_atoms_move_out_from_slab_middle_A": {"Cu": {"least": -0.93, "greatest": -0.45}, "Y": -0.22}, "moment_within_spheres_of_topmost_atoms_μB": {"Cu": {"least": 0.03, "greatest": 0.35}}, "their_moment_within_spheres_in_the_crystal_μB": {"Cu": 0.34}}, "structure": {"cell": {"a": 5.595}, "sites": [["Y", "2a", 0, 0, 0], ["Cu", "6c", 0.25, 0, 0.5], ["O", "8e", 0.25, 0.25, 0.25]], "relaxed_in": "r²SCAN", "starting_structure": "a calculated one from the Alexandria database", "slab": {"atoms": 64, "thickness_A": 11.2, "surface_cell": {"a": 7.91, "b": 7.92, "gamma": 90.0}}}, "ground_state": {"method": "r²SCAN", "program": "dft", "energy_above_hull_meV_per_atom": 69, "magnetic_order": "antiferromagnetic"}, "notes_on_the_results": {"notes": ["Relaxing forms new Cu–O bonds of 1.98 Å in place of severed ones.", "It moves O atoms by up to 1.8 Å, so the values are of a face that has rearranged, and may no longer end as it was cut.", "The remaining notes are on the crystal's structure and ground state.", "In its magnetic order, a distortion shifts atoms by up to 0.02 Å, which is averaged out in the structure that is given."]}, "run_times": {"this_property": ["The learned potential PET-OMat, first guess at the structure, which DFT may not use (32 atoms): 8 s on 4 vCPUs (Intel Xeon).", "The learned potential PET-OMat, screening and relaxations of candidate slabs, 3 runs (at most 96 atoms): from 58 s (1 face) to 3.7 min (3 faces) on 16 vCPUs, summing to 6.2 min.", "r²SCAN relaxation in a fixed cell (96 atoms, 20 k-points, spin-polarised, cell with vacuum, 6 steps): 26 s on one H100 GPU.", "r²SCAN relaxation in a fixed cell, 2 runs (64 atoms, 25 k-points, spin-polarised, cell with vacuum): 3.1 min (5 steps) and 4.3 min (6 steps) on 16 vCPUs (AMD EPYC).", "r²SCAN single point, 6 runs (spin-polarised): from 3.5 min (64 atoms, 49 k-points, cell with vacuum) to 7.7 min (32 atoms, 539 k-points) on 16 vCPUs, summing to 32 min.", "Together these used 12 vCPU-hours and 26 s of an H100.", "These runs were for 3 cuts of its faces together."]}}